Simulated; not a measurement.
{"formula": "Zr4TaC4", "space_group": "I4/m", "property": "plasma frequency and Fermi velocity", "method": {"name": "r²SCAN", "program": "The DFT code and BoltzTraP2 26.3.1", "known_error": "In our tests on 28 metals, its plasma frequencies missed the measured ones by 13% in the median and were mostly too high, most of all in the magnets Fe and FeSn, at 1.7 and 2.6 times the measured."}, "notes": ["BoltzTraP2 interpolated the bands from 2215 irreducible k-points. The sums over the Fermi surface are at 300 K, without spin–orbit coupling. The plasma frequency is Drude's, unscreened. All electrons are taken to have one mean free path λ, which isn't calculated. Correlations that make electrons heavier are left out.", "These are the figures of the magnetic order that is given, and can change much with that order."], "values": {"plasma_frequency_eV": 3.34, "rms_fermi_velocity_1e5_m_per_s": 3.84, "resistivity_times_mean_free_path_1e-16_ohm_m2": 19.0, "lowest_plasma_frequency_eV": 3.08, "highest_plasma_frequency_eV": 3.46, "resistivity_times_mean_free_path_along_best_axis_1e-16_ohm_m2": 19.0, "resistivity_times_mean_free_path_along_worst_axis_1e-16_ohm_m2": 19.1}, "structure": {"cell": {"a": 7.302, "c": 4.737}, "sites": [["Zr", "8h", 0.192, 0.3921, 0], ["Ta", "2a", 0, 0, 0], ["C", "8h", 0.0935, 0.7095, 0]], "relaxed_in": "r²SCAN", "starting_structure": "a calculated one from the Alexandria database"}, "ground_state": {"method": "r²SCAN", "program": "dft", "energy_above_hull_meV_per_atom": 73, "magnetic_order": "antiferromagnetic"}, "notes_on_the_results": {"notes": ["The plasma frequency is 3.46 eV in the ab plane and 3.08 along c, with a root mean square of 3.34. On their own k-mesh, these sums have 0.41 states per eV and atom at the Fermi level.", "The resistivity times λ is 19.1 × 10⁻¹⁶ Ω m² in the ab plane and 19.0 along c, with a harmonic mean of 19.0.", "The remaining notes are on the crystal's structure and ground state.", "Each spin is spread over several atoms or lies between them. The spin density's absolute value adds up to 0.41 μB per formula unit, and the moments within atomic spheres, without their signs, to 0.15. The state that counts as parallel spins has a net moment of 0.34 μB per formula unit. DFT often gives a metal weak moments that the real one lacks, so this one's may not be real."]}, "run_times": {"this_property": ["r²SCAN single point with band energies, 2 runs (18 atoms, 384 k-points, spin-polarised): 76 s (bands at 122 k-points) and 90 s (bands at 49 k-points) on 4 vCPUs (Intel Xeon).", "r²SCAN single point with band energies, 11 runs (18 atoms, 384 k-points, spin-polarised): from 35 s (bands at 320 k-points) to 4.4 min (bands at 553 k-points) on 16 vCPUs (Intel Xeon), summing to 18 min.", "BoltzTraP2, band interpolation and Boltzmann transport, 5 runs (18 atoms, 12 bands): from 4 s (49 irreducible k-points) to 33 s (2,215 irreducible k-points) on 4 vCPUs, summing to 55 s.", "Together these used 5.1 vCPU-hours."]}}